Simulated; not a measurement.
{"formula": "Ca2Zn7Al", "space_group": "P-4m2", "property": "plasma frequency and Fermi velocity", "method": {"name": "r²SCAN", "program": "The DFT code and BoltzTraP2 26.3.1", "known_error": "In our tests on 28 metals, its plasma frequencies missed the measured ones by 13% in the median and were mostly too high, most of all in the magnets Fe and FeSn, at 1.7 and 2.6 times the measured."}, "notes": ["BoltzTraP2 interpolated the bands from 1768 irreducible k-points. The sums over the Fermi surface are at 300 K, without spin–orbit coupling. The plasma frequency is Drude's, unscreened. All electrons are taken to have one mean free path λ, which isn't calculated. Correlations that make electrons heavier are left out."], "structure": {"cell": {"a": 4.166, "c": 10.736}, "sites": [["Ca", "2g", 0, 0.5, 0.2474], ["Zn", "1a", 0, 0, 0], ["Zn", "1b", 0.5, 0.5, 0], ["Zn", "1c", 0.5, 0.5, 0.5], ["Zn", "2g", 0, 0.5, 0.6382], ["Zn", "2g", 0, 0.5, 0.8677], ["Al", "1d", 0, 0, 0.5]], "relaxed_in": "r²SCAN", "starting_structure": "a calculated one from the Alexandria database"}, "values": {"plasma_frequency_eV": 6.46, "rms_fermi_velocity_1e5_m_per_s": 8.49, "resistivity_times_mean_free_path_1e-16_ohm_m2": 10.4, "lowest_plasma_frequency_eV": 5.61, "highest_plasma_frequency_eV": 6.85, "resistivity_times_mean_free_path_along_best_axis_1e-16_ohm_m2": 9.01, "resistivity_times_mean_free_path_along_worst_axis_1e-16_ohm_m2": 15.0}, "ground_state": {"method": "r²SCAN", "program": "dft", "energy_above_hull_meV_per_atom": 19, "magnetic_order": "none"}, "notes_on_the_results": {"notes": ["The plasma frequency is 6.85 eV in the ab plane and 5.61 along c, with a root mean square of 6.46. On their own k-mesh, these sums have 0.41 states per eV and atom at the Fermi level.", "The resistivity times λ is 9.01 × 10⁻¹⁶ Ω m² in the ab plane and 15.0 along c, with a harmonic mean of 10.4."]}, "run_times": {"this_property": ["r²SCAN single point with band energies (10 atoms, 256 k-points, bands at 50 k-points): 26 s on 4 vCPUs (AMD EPYC).", "r²SCAN single point with band energies, 9 runs (10 atoms, 256 k-points): from 17 s (bands at 276 k-points) to 39 s (bands at 884 k-points) on 16 vCPUs (AMD EPYC), summing to 4.0 min.", "BoltzTraP2, band interpolation and Boltzmann transport, 5 runs (10 atoms, 7 bands): from 8 s (50 irreducible k-points) to 44 s (1,768 irreducible k-points) on 4 vCPUs (AMD EPYC), summing to 92 s.", "Together these used 71 vCPU-minutes."]}}